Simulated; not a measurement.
{"formula": "MnAl2O4", "space_group": "Fd-3m", "property": "the elastic constants, and the bulk, shear and Young's moduli", "method": {"name": "small strains, starting from the crystal as relaxed in revPBE+D3", "program": "our DFT code", "run_in": "revPBE+D3", "as_run": ["Our DFT code strained the relaxed crystal, in revPBE+D3."], "in_general": "The cell is strained slightly along each independent direction, its atoms are relaxed, and the elastic constants are read from the stresses, in the ground state's own method and magnetic order. The moduli are Hill's means for a dense polycrystal at 0 K. They say how a perfect crystal gives at first, and nothing of when it yields or breaks. Our DFT code, VASP or ABINIT gives the forces and stresses, and our own scripts fit the constants to them. Outside our DFT code they also relax the atoms, and they correct VASP's stress for its cutoff."}, "notes": ["Our DFT code strained the relaxed crystal, in revPBE+D3."], "caution": "Some of these results are doubtful; see the notes after them.", "values": {"bulk_modulus_in_GPa": 186, "shear_modulus_in_GPa": 73, "Young's_modulus_in_GPa": 194}, "structure": {"origin_choice": 2, "cell": {"a": 8.207}, "sites": [["Mn", "8a", 0.125, 0.125, 0.125], ["Al", "16d", 0.5, 0.5, 0.5], ["O", "32e", 0.2658, 0.2658, 0.2658]], "relaxed_in": "revPBE+D3", "starting_structure": "a calculated one from the Materials Project"}, "notes_on_the_results": {"notes": ["Elastic constants in GPa (atoms relaxed under strains of about 1%): C₁₁ = 257, C₁₂ = 151, C₄₄ = 90.3.", "A polycrystal, by Hill's mean: bulk modulus 186 GPa, shear modulus 73.1 GPa, Young's modulus 194 GPa, Poisson's ratio 0.33."], "on_the_method": {"caveats": ["D3's coefficients change steeply with this crystal's size, which may have given it a false cell, energy, modulus or magnetic order."]}}, "run_times": {"this_calculation": ["Our DFT code, revPBE+D3 relaxation in a fixed cell for the elastic constants, 2 runs (14 atoms, 5×5×5 k-mesh, spin-polarised, 3 steps): 7 to 23 s each on 16 vCPUs.", "Our DFT code, revPBE+D3 relaxation in a fixed cell for the elastic constants (14 atoms, 5×5×5 k-mesh, spin-polarised, 3 steps): 8 s on 4 vCPUs (AMD EPYC).", "Together these used 8.5 vCPU-minutes."]}}